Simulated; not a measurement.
{"step": "CH2C(CH2)N* → CH2CN* + CH2*", "face": "NiAl(100)", "about": "Part of a network of reactions for the thermal atomic layer deposition of NiAl on itself. The slab was cut from the crystal at rev-vdW-DF2's lattice (a = 2.881 Å), and is 8.6 Å thick, with its lowest 57% of atoms held and Al outermost. In rev-vdW-DF2 its surface energy is 26% above that of the lowest face that was tried, (110), at chemical potentials midway between those of the film's equilibria with its two neighbouring solids. In rev-vdW-DF2's tests of this slab with Cl, CO and an adatom, a finer k-mesh than the energies' moved an energy of adsorption by up to 0.02 eV (1.4%), a wider cell (where the site was the same) by 0.007 eV (0.4%), and more held layers by 0.03 eV (1.9%), where the percentages are of those energies' mean size.", "method": "Plane-wave PAW DFT in our DFT code. rev-vdW-DF2 made the structures and vibrations, from starts that learned potentials proposed, and r²SCAN+rVV10, optB88-vdW and RPBE are single points on those structures. optB88-vdW is close kin to rev-vdW-DF2, so their agreement shows little, and RPBE has no dispersion, so it binds large fragments too weakly. A star marks what is adsorbed. Each fragment is alone in its cell on a clean face, where a film that grows is crowded and rough. Energies are electronic, with no zero-point energy unless they say so. The slab is Al48Ni36, with its lowest 48 atoms held, in a cell of 1.00 nm² by 25 Å, with a dipole correction. Its k-mesh is 2×2 shifted for structures and 3×3 shifted for energies, which are extrapolated from a Gaussian smearing of 0.2 eV. Each energy had a search for lower electronic states. rev-vdW-DF2's also tested for a magnet, and the other methods have spin only where it found one. Wavenumbers are with the slab held still, so by the reduced mass the stretch of a bond to one of its atoms is too low, by up to about half where that atom is much the lighter. Reactants and products are each at their lowest found, and apart, from runs that aren't among those timed here. Atoms count as bonded within 1.22 times the sum of their covalent radii plus 0.1 Å, and hollows of different stacking aren't told apart.", "search": "The learned potential PET-MAD began 18 scans and 40 guesses with the bonds half made, and refined the lowest, which it also tried at 24 other places. Another learned potential climbed from 32 copies of the lowest tops. DFT tried 3 of the lowest paths, and a lower one may exist. Moves between sites and conformers are taken to be faster than the step. One calculator jumped between all these structures, which is the likely cause of any warning on its trajectory's energy.", "known_errors": ["Against 15 barriers of small molecules on Ru, Rh, Ir and NiAl, derived from measurements (three are those of functionals that match molecular beams, one of them RPBE), the mean absolute error was 0.41 eV (46% of the mean size) in rev-vdW-DF2, 0.50 (55%) in r²SCAN+rVV10, 0.35 (39%) in optB88-vdW and 0.16 (18%) in RPBE. On average rev-vdW-DF2 put the 7 from the gas 0.56 eV (77%) too low, the 5 splittings on the surface 0.29 eV (31%) too low and the 3 recombinations 0.28 eV (22%) too high. In rev-vdW-DF2, 29 differences between them of over 0.2 eV (0.87 on average) were 58% off, and 86% had the right sign. So rev-vdW-DF2 missed our pass mark (0.2 eV and 25%, with differences under 50% off and 85% right in sign). RPBE met it. Trends between faces are barely tested. No measured case had a halogen, a precursor or a large ligand, or was on Mo or a silicide.", "A random 162 steps were searched again on PET-MAD alone, about three times as hard and from another seed. In rev-vdW-DF2 its top was over 0.1 eV lower (about 14% of a typical barrier) in 24, and that much higher in 11. Only 10 of the lower ones were converged saddles that lead to the products, and those were at most 0.5 eV lower.", "As a test of the program alone, VASP made r²SCAN+rVV10 single points on the same structures for 1099 steps of smaller fragments without spin. Its barriers differed from our DFT code's by a mean 0.004 eV (0.6% of their mean size), and by at most 0.03."], "outcome": "The top is a saddle that was converged on DFT's forces, with a negative curvature along its mode. DFT relaxations from its two sides gave the structures before and after it. Those could stop at 0.05 eV/Å, so either may be a shelf and no true minimum.", "top_above_the_reactants_eV": {"rev-vdW-DF2": 2.47, "r²SCAN+rVV10": 2.62, "optB88-vdW": 2.44, "RPBE": 2.45, "range": "0.18 eV, 7% of their mean size (0.18 eV without RPBE)"}, "reaction_energy_eV": {"rev-vdW-DF2": 0.6, "r²SCAN+rVV10": 0.67, "optB88-vdW": 0.51, "RPBE": 0.55, "range": "0.16 eV, 27% of their mean size (0.16 eV without RPBE)", "signs": "agree"}, "rates": {"about": "By transition-state theory, at kT/h over the highest in free energy of the top and the two sides, with no tunnelling, diffusion or count of equivalent paths. Where two fragments meet, a constant is per site, and is to be multiplied by both coverages. The adsorbate's atoms vibrate harmonically on a rigid slab, with imaginary modes and those under 50 cm⁻¹ raised to that, which understates the entropy of what is loosely bound.", "°C": [200, 300, 400], "forward": {"rev-vdW-DF2_zero_point_change_to_the_top_eV": -0.15, "rev-vdW-DF2_prefactor_over_the_top_at_300_°C_per_s": "4.8e+13", "log10_rate_constant_per_s": {"rev-vdW-DF2": [-11.1, -6.7, -3.5], "r²SCAN+rVV10": [-12.7, -8.0, -4.7], "optB88-vdW": [-10.9, -6.5, -3.4], "RPBE": [-10.9, -6.5, -3.4], "range": [1.8, 1.5, 1.3], "range_without_RPBE": [1.8, 1.5, 1.3]}}, "backward": {"rev-vdW-DF2_zero_point_change_to_the_top_eV": -0.04, "rev-vdW-DF2_prefactor_over_the_top_at_300_°C_per_s": "2.2e+13", "log10_rate_constant_per_s": {"rev-vdW-DF2": [-6.2, -2.7, -0.3], "r²SCAN+rVV10": [-7.1, -3.5, -0.9], "optB88-vdW": [-6.8, -3.3, -0.7], "RPBE": [-6.4, -2.9, -0.5], "range": [0.9, 0.8, 0.6], "range_without_RPBE": [0.9, 0.8, 0.6]}}}, "in_rev-vdW-DF2": {"apart": {"CH2C(CH2)N*": "C to 1 Al (×2); N to 2 Al", "CH2*": "C to 2 Al", "CH2CN*": "C to 1 Al; C to 2 Al; N to 2 Al"}, "along_the_path": {"before": {"eV_against_the_top_on_the_structures_mesh": -2.48, "parting_C1–C4_Å": 1.46, "bonded": "C to 1 Al (×2); N to 2 Al"}, "top": {"eV_against_the_top_on_the_structures_mesh": 0.0, "parting_C1–C4_Å": 2.32, "bonded": "C to 2 Al; C to 1 Al; N to 2 Al"}, "after": {"eV_against_the_top_on_the_structures_mesh": -0.76, "parting_C1–C4_Å": 3.41, "bonded": "C to 2 Al; C to 1 Al; N to 1 Al"}}, "at_the_top": {"bonds_to_the_slab_Å": {"C1–Al(s)": [2.02, 2.24], "C5–Al(s)": [2.14], "N8–Al(s)": [1.94, 2.19]}, "own_bonds_Å": {"C1–H2": 1.1, "C1–H3": 1.1, "C4–C5": 1.43, "C5–H6": 1.09, "C5–H7": 1.1, "C4–N8": 1.25}, "bader_charge_e": -2.54, "bader_charges_e": {"C1": -1.11, "H2": 0.02, "H3": 0.01, "C4": 0.61, "C5": -0.48, "H6": 0.04, "H7": 0.04, "N8": -1.68}, "work_function_eV": {"clean": 4.22, "with_it": 3.96}, "largest_move_of_a_slab_atom_Å": 0.32, "wavenumbers_cm-1": "346i 132 177 189 268 302 337 425 470 517 577 645 772 811 873 999 1032 1309 1377 1602 2942 2948 3021 3057", "structure_Å": "C1 0.00 0.00 1.68; H2 -0.62 0.77 2.16; H3 0.62 -0.52 2.43; C4 -1.99 -1.18 1.85; C5 -1.75 -2.57 2.13; H6 -0.79 -2.81 2.58; H7 -2.60 -3.03 2.66; N8 -2.97 -0.53 1.42; Al(s) 1.11 1.25 0.19; Al(s) -0.30 -0.91 -0.10; Al(s) -1.82 -3.29 0.11; Al(s) -2.77 0.71 -0.06; Al(s) -4.27 -1.60 0.03"}}, "run_times": ["a search for a fragment's poses with the learned potential PET-MAD (92 atoms): 687 s on 16 vCPUs (Intel Xeon).", "a search for a step's saddles with the learned potential PET-MAD (92 atoms): 567 s on 16 vCPUs (AMD EPYC).", "rev-vdW-DF2 search for a saddle and its ends in our DFT code, with the learned potential PET-MAD choosing the steps, 2 runs (92 atoms): 406 to 455 s each on 16 vCPUs (AMD EPYC).", "rev-vdW-DF2 relaxation of a slab in our DFT code (84 atoms): 53 s on 16 vCPUs (Intel Xeon).", "rev-vdW-DF2 single point on a slab in our DFT code, with a search for lower electronic states, 3 runs (84 to 92 atoms): 25 to 516 s each on 16 vCPUs (AMD EPYC, Intel Xeon).", "r²SCAN+rVV10 single point on a slab in our DFT code, with a search for lower electronic states, 2 runs (84 to 92 atoms): 188 to 214 s each on 16 vCPUs (AMD EPYC, Intel Xeon).", "optB88-vdW single point on a slab in our DFT code, with a search for lower electronic states, 2 runs (84 to 92 atoms): 37 to 56 s each on 16 vCPUs (AMD EPYC).", "RPBE single point on a slab in our DFT code, with a search for lower electronic states, 2 runs (84 to 92 atoms): 40 to 58 s each on 16 vCPUs (Intel Xeon).", "searches for saddles and their ends with a learned potential, and not DFT (92 atoms): 19 s on one shared H100.", "rev-vdW-DF2 force constants of an adsorbate by finite differences in our DFT code, 2 runs (92 atoms): 423 to 771 s each on 16 vCPUs (Intel Xeon)."]}